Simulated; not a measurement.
{"formula": "Ti3Mo3Ga2", "space_group": "R32", "property": "electric field gradients and quadrupole couplings", "method": {"name": "r²SCAN", "program": "dft", "known_error": "In our tests on 74 crystals, none a known magnet or with a U, 83 quadrupole couplings lay typically 10% from the measured ones, but small ones can be far off, and in four salts with nearly degenerate d orbitals Fe's Mössbauer splittings were mostly 1.6 to 3 times too large."}, "notes": ["The gradients are for atoms at rest. Vzz is the tensor's principal value of largest size. A coupling is the size of eQVzz/h, for the isotope's tabulated quadrupole moment Q (Stone, IAEA, INDC(NDS)-0833, 2021).", "The gradients are those of the magnetic state, whose order, uneven filling of the orbitals or slight distortion can give a site a gradient or an asymmetry that the structure's symmetry forbids. Where it makes a site's atoms differ, the largest is given. An NQR line leaves out the hyperfine field of that order, which would split it."], "caution": "Some of these results are doubtful; see the notes after them.", "values": {"sites": {"Ti": {"Vzz_1e21_V_per_m2": -1.18, "asymmetry": 0.27, "isotope": "49Ti", "quadrupole_coupling_size_MHz": 7.04, "highest_NQR_line_MHz": 1.5}, "Mo": {"Vzz_1e21_V_per_m2": 13.9, "asymmetry": 0.21, "isotope": "95Mo", "quadrupole_coupling_size_MHz": 7.41, "highest_NQR_line_MHz": 2.2}, "Ga": {"Vzz_1e21_V_per_m2": 1.0, "asymmetry": 0.0, "Vzz_axis": "along c", "isotope": "69Ga", "quadrupole_coupling_size_MHz": 4.13, "highest_NQR_line_MHz": 2.07}}}, "structure": {"cell": {"a": 7.067, "c": 8.584}, "sites": [["Ti", "9d", 0.7358, 0, 0], ["Mo", "9e", 0.2491, 0, 0.5], ["Ga", "6c", 0, 0, 0.2489]], "relaxed_in": "r²SCAN", "starting_structure": "a calculated one from the Open Quantum Materials Database"}, "ground_state": {"method": "r²SCAN", "program": "dft", "energy_above_hull_meV_per_atom": 66, "magnetic_order": "ferromagnetic", "kind_of_order_is_decided_in_this_method": false}, "notes_on_the_results": {"notes": ["By Löwdin's projections, Ga's p orbital along the axis of Vzz holds 0.90 electrons, and the two across it 0.91 each on average. These counts move charge from anions to cations, so they compare only between sites with like neighbours, and to about 0.03 electron. In our tests an imbalance of under 0.2 electron followed the gradient poorly.", "At Ti and Mo, a coarser mesh of k-points may change the gradient by up to a quarter, or by 0.04 × 10²¹ V/m² where it is small.", "The remaining notes are on the crystal's structure and ground state.", "The magnetic order is undecided, since the lowest states are too close to rank with confidence. DFT often gives a metal weak moments that the real one lacks, so this one's may not be real."]}, "run_times": {"this_property": ["r²SCAN single point with electric field gradients, 2 runs (8 atoms, spin-polarised): 75 s (1,458 k-points) and 2.4 min (3,456 k-points) on 16 vCPUs (AMD EPYC).", "r²SCAN single point (8 atoms, 686 k-points, spin-polarised): 2.9 min on 4 vCPUs (AMD EPYC).", "Together these used 69 vCPU-minutes."]}}